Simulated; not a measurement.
{"formula": "ScOsGe2", "space_group": "Pbam", "property": "Bader charges", "method": {"name": "r²SCAN, with Bader's analysis of the density", "program": "our DFT code", "known_error": "In our tests on over 100 crystals, our DFT code's and VASP's mean charges of an element differed by 0.01 e in the median, and by about 0.3 e at most, in perchlorates, where our DFT code's match a calculation with all the electrons."}, "notes": ["Sites are numbered by element in the order of the structure's list, and are given only where an element's atoms differ by 0.05 e or more.", "A Bader charge is not an oxidation state: in a salt it's usually smaller, and in an alloy it also counts how the atoms share the space.", "Our own script averages the atoms' charges, and gives any maximum of the density on a bond between two like atoms of a non-metal or metalloid to those atoms.", "Electrons between the atoms, as in an electride, count as an atom's unless the density has a maximum there.", "The values leave out spin–orbit coupling."], "values": {"mean_charges_e": {"Sc": 1.56, "Os": -0.93, "Ge": -0.32}, "charges_of_unlike_sites_e": {"Os1": -0.85, "Os2": -0.97, "Ge1": -0.64, "Ge2": -0.64, "Ge3": -0.21, "Ge4": -0.11, "Ge5": -0.15}, "mean_basin_volumes_Å3": {"Sc": 10.8, "Os": 20.0, "Ge": 17.4}}, "structure": {"cell": {"a": 9.309, "b": 10.375, "c": 8.147}, "sites": [["Sc", "4g", 0.1641, 0.1777, 0], ["Sc", "8i", 0.1792, 0.4484, 0.2453], ["Os", "4e", 0, 0, 0.2473], ["Os", "8i", 0.0862, 0.7359, 0.2494], ["Ge", "4g", 0.0351, 0.6148, 0], ["Ge", "4g", 0.1343, 0.8969, 0], ["Ge", "4h", 0.0311, 0.6161, 0.5], ["Ge", "4h", 0.1305, 0.8995, 0.5], ["Ge", "8i", 0.1626, 0.1792, 0.3465]], "relaxed_in": "r²SCAN", "starting_structure": "a calculated one from the Materials Project"}, "ground_state": {"method": "r²SCAN", "program": "our DFT code", "energy_above_hull_meV_per_atom": 0, "magnetic_order": "none"}, "run_times": {"this_property": ["Our DFT code, r²SCAN single point with Bader charges (48 atoms, 120 k-points): 2.7 min on 16 vCPUs (Intel Xeon)."]}}